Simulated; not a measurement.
{"material": "amorphous Ba₀.₉Hf₀.₁O₁.₁ on Ge", "family": "amorphous insulators on silicon, germanium and other cubic channels", "design": {"channel": "Ge", "host": "Ba", "guest": "Hf", "share": 0.1, "nitrogen": 0}, "what": "one periodic stack of amorphous Ba₀.₉Hf₀.₁O₁.₁ and Ge(001), with two interfaces", "formula": "Ba47Hf5Ge88O73", "method": "A stack is periodic, with two abrupt interfaces on Ge(001), and has no native oxide, interlayer, hydrogen or fixed charge. The insulator has just enough extra anions to take the electrons of the faces' cut bonds. The insulator was melted and quenched between the faces by the learned potential PET-MAD, with every mass set to 25 u, under restraints that keep the channel whole, its back bonds free of anions, the anions apart and the film unpolarised. Then r²SCAN relaxed it for up to about eight steps at one k-point, with the channel's inner planes held, and lined up the two sides by the potentials at their atoms. The insulator's edges are medians over 6 cells of the glass alone, which PET-MAD quenched and r²SCAN relaxed. They are from PBE0 with 1/ε∞ of exact exchange, in one snapshot of PET-MAD's zero-point and 300 K vibrations. The channel's edges are HSE06's at r²SCAN's lattice, with the valence edge raised as spin–orbit coupling raises r²SCAN's. The code is our DFT code, but for the channel's lattice and spin–orbit shift and the glass's ε∞, which are VASP's.", "check_against_measurements": {"summary": "This method failed its check, against internal photoemission from one group on 12 channels and photoemission from seven groups on silicon. Between channels, a change in the insulator's conduction edge over the channel's valence edge was 0.68 eV off (root mean square), where 0.5 was allowed and predicting no change gives 0.70. A change of insulator was 0.69 eV off for electrons, against 0.64, and 0.87 for holes, against 0.92. Without silica, both were about twice as far off as predicting no change. Against internal photoemission, the conduction edges of insulators other than silica lay 0.5 eV too low on silicon, on average, and 0.5 eV too high on germanium. Barriers for holes were 0.7 eV too high on average, and Al₂O₃'s and HfO₂'s on silicon 0.9 to 2.3 eV too high. Nine of the alloy channels weren't compared, SiGe among them. The channel's gap, which the barrier for electrons subtracts, is unchecked, as are the density, the permittivity and the bonds.", "properties": {}}, "caveats": ["The potential feels no long-range field, and it sets where the ions near the interface end up, and so the interface's dipole. Melting eight pairs again in r²SCAN moved their mean barriers by up to 0.7 eV, and the standard errors leave that out.", "A stack has a gap if r²SCAN gives it over 0.3 eV at its one k-point. The others are averaged in, and the mean is unsound if they are the majority.", "By our own rule, a cell is partly crystallised if its cations' strongest Bragg peak is over half a perfect crystal's. Glassy ones have 0.15 to 0.4 of it, and some lie between.", "The hybrid's gaps of these glasses can miss those of real films by about 2 eV either way. Silica's is 9.9 eV against a measured 8.9 (Afanas'ev and Stesmans, 2000)."], "this_stack": {"electron_barrier_ev": 2.072, "hole_barrier_ev": 1.413, "r2scan_gap_at_one_k_point_ev": 0.935}, "mean_of_all_stacks": {"electron_barrier_ev": 1.924, "hole_barrier_ev": 1.56, "percent_with_a_gap": 90.0}, "partly_crystallised": false, "strongest_bragg_peak_of_the_cations": 0.289, "mean_atom_of_the_channel_faces": {"bonds_to_insulator_anions": 2.0, "bonds_to_insulator_cations": 0.0, "bonds_along_the_face": 0.0, "share_with_under_four_bonds": 0.0}, "largest_force_left_ev_angstrom": 0.132, "quench_ps": 13.8, "structure_from_learned_potential": {"lattice_angstrom": [[11.361, 0.0, 0.0], [0.0, 11.361, 0.0], [0.0, 0.0, 39.192]], "sites_fractional": [["Ge", 0.029, 0.0228, 0.3618], ["Ge", 0.2265, 0.2604, 0.3653], ["Ge", 0.9919, 0.4932, 0.3567], ["Ge", 0.2905, 0.7593, 0.3673], ["Ge", 0.4889, 0.9846, 0.3673], ["Ge", 0.7688, 0.2876, 0.3635], ["Ge", 0.5125, 0.5247, 0.3576], ["Ge", 0.7343, 0.733, 0.3649], ["Ge", 0.1252, 0.3786, 0.3226], ["Ge", 0.3767, 0.133, 0.332], ["Ge", 0.1382, 0.8711, 0.3301], ["Ge", 0.3814, 0.6376, 0.323], ["Ge", 0.6282, 0.3824, 0.3252], ["Ge", 0.8755, 0.1316, 0.3291], ["Ge", 0.6268, 0.8784, 0.329], ["Ge", 0.8723, 0.6329, 0.3256], ["Ge", 0.9986, 0.2484, 0.2896], ["Ge", 0.2552, 0.0036, 0.2926], ["Ge", 0.0052, 0.7554, 0.2916], ["Ge", 0.2542, 0.5055, 0.2896], ["Ge", 0.5006, 0.2503, 0.2919], ["Ge", 0.7522, 0.0033, 0.2923], ["Ge", 0.5078, 0.7597, 0.289], ["Ge", 0.7529, 0.5043, 0.2892], ["Ge", 0.125, 0.125, 0.2536], ["Ge", 0.375, 0.375, 0.2536], ["Ge", 0.125, 0.625, 0.2536], ["Ge", 0.375, 0.875, 0.2536], ["Ge", 0.625, 0.125, 0.2536], ["Ge", 0.875, 0.375, 0.2536], ["Ge", 0.625, 0.625, 0.2536], ["Ge", 0.875, 0.875, 0.2536], ["Ge", 0.0, 0.0, 0.2174], ["Ge", 0.25, 0.25, 0.2174], ["Ge", 0.0, 0.5, 0.2174], ["Ge", 0.25, 0.75, 0.2174], ["Ge", 0.5, 0.0, 0.2174], ["Ge", 0.75, 0.25, 0.2174], ["Ge", 0.5, 0.5, 0.2174], ["Ge", 0.75, 0.75, 0.2174], ["Ge", 0.125, 0.375, 0.1812], ["Ge", 0.375, 0.125, 0.1812], ["Ge", 0.125, 0.875, 0.1812], ["Ge", 0.375, 0.625, 0.1812], ["Ge", 0.625, 0.375, 0.1812], ["Ge", 0.875, 0.125, 0.1812], ["Ge", 0.625, 0.875, 0.1812], ["Ge", 0.875, 0.625, 0.1812], ["Ge", 0.0, 0.25, 0.1449], ["Ge", 0.25, 0.0, 0.1449], ["Ge", 0.0, 0.75, 0.1449], ["Ge", 0.25, 0.5, 0.1449], ["Ge", 0.5, 0.25, 0.1449], ["Ge", 0.75, 0.0, 0.1449], ["Ge", 0.5, 0.75, 0.1449], ["Ge", 0.75, 0.5, 0.1449], ["Ge", 0.125, 0.125, 0.1087], ["Ge", 0.375, 0.375, 0.1087], ["Ge", 0.125, 0.625, 0.1087], ["Ge", 0.375, 0.875, 0.1087], ["Ge", 0.625, 0.125, 0.1087], ["Ge", 0.875, 0.375, 0.1087], ["Ge", 0.625, 0.625, 0.1087], ["Ge", 0.875, 0.875, 0.1087], ["Ge", 0.0009, 0.9994, 0.0712], ["Ge", 0.2511, 0.2474, 0.071], ["Ge", 0.0028, 0.496, 0.0718], ["Ge", 0.2496, 0.7503, 0.0722], ["Ge", 0.5033, 0.9948, 0.0726], ["Ge", 0.7479, 0.2522, 0.0727], ["Ge", 0.5014, 0.4979, 0.071], ["Ge", 0.7504, 0.7484, 0.0715], ["Ge", 0.1255, 0.3698, 0.034], ["Ge", 0.3776, 0.1163, 0.0365], ["Ge", 0.1261, 0.8735, 0.0346], ["Ge", 0.3758, 0.6257, 0.0362], ["Ge", 0.6247, 0.3707, 0.034], ["Ge", 0.8699, 0.1256, 0.0373], ["Ge", 0.6237, 0.869, 0.0349], ["Ge", 0.8727, 0.6184, 0.0361], ["Ge", 0.9764, 0.2606, 0.9997], ["Ge", 0.275, 0.9757, 0.999], ["Ge", 0.0124, 0.7283, 0.0007], ["Ge", 0.2381, 0.5161, 0.0004], ["Ge", 0.5173, 0.2203, 0.0001], ["Ge", 0.7358, 0.0115, 0.0013], ["Ge", 0.487, 0.757, 0.998], ["Ge", 0.7653, 0.4818, 0.9978], ["O", 0.0619, 0.5409, 0.3937], ["O", 0.2668, 0.6806, 0.406], ["O", 0.751, 0.3286, 0.5778], ["O", 0.8557, 0.228, 0.6673], ["O", 0.2039, 0.1602, 0.6939], ["Ba", 0.7632, 0.8248, 0.5281], ["O", 0.8857, 0.3892, 0.375], ["O", 0.3824, 0.8769, 0.384], ["O", 0.9761, 0.1039, 0.5872], ["O", 0.3657, 0.5501, 0.7374], ["O", 0.5281, 0.7025, 0.9585], ["Ba", 0.3682, 0.3411, 0.6998], ["O", 0.1282, 0.14, 0.3758], ["O", 0.2316, 0.4583, 0.8271], ["Ba", 0.4, 0.6376, 0.5098], ["O", 0.6251, 0.277, 0.8183], ["Ba", 0.0384, 0.3336, 0.6925], ["Ba", 0.1324, 0.1089, 0.4438], ["Ba", 0.417, 0.9208, 0.4565], ["O", 0.9429, 0.6987, 0.7814], ["Ba", 0.4358, 0.9793, 0.5793], ["O", 0.5759, 0.7609, 0.4863], ["O", 0.5964, 0.26, 0.8932], ["O", 0.3795, 0.8662, 0.9842], ["O", 0.0328, 0.1795, 0.8021], ["O", 0.8805, 0.4618, 0.8139], ["Hf", 0.6626, 0.14, 0.8529], ["O", 0.172, 0.8885, 0.4635], ["Ba", 0.229, 0.2538, 0.9418], ["Ba", 0.1875, 0.551, 0.7719], ["O", 0.8458, 0.6257, 0.89], ["O", 0.5126, 0.9618, 0.6434], ["Ba", 0.7899, 0.0507, 0.4244], ["Ba", 0.7692, 0.1269, 0.6078], ["O", 0.4475, 0.4973, 0.8687], ["Ba", 0.6617, 0.6259, 0.4451], ["Ba", 0.5153, 0.3468, 0.594], ["O", 0.2184, 0.2136, 0.8828], ["O", 0.3602, 0.2604, 0.7677], ["Ba", 0.7165, 0.4971, 0.5368], ["O", 0.8429, 0.5561, 0.4776], ["O", 0.1018, 0.3784, 0.6377], ["O", 0.4979, 0.4971, 0.5451], ["Ba", 0.3081, 0.2614, 0.5149], ["Ba", 0.9404, 0.4381, 0.5998], ["O", 0.7303, 0.5296, 0.9568], ["O", 0.9703, 0.758, 0.9582], ["O", 0.743, 0.0466, 0.8142], ["Hf", 0.8488, 0.5573, 0.7733], ["Ba", 0.5143, 0.0907, 0.7777], ["Ba", 0.175, 0.1878, 0.609], ["Ba", 0.9428, 0.3948, 0.441], ["Ba", 0.2499, 0.7399, 0.932], ["Ba", 0.5267, 0.4211, 0.7717], ["O", 0.6684, 0.9423, 0.5719], ["Ba", 0.9747, 0.0389, 0.6815], ["O", 0.1219, 0.6186, 0.9878], ["O", 0.715, 0.2561, 0.4043], ["O", 0.3854, 0.4787, 0.4584], ["Ba", 0.7123, 0.3867, 0.687], ["O", 0.3748, 0.1898, 0.5714], ["O", 0.0225, 0.8316, 0.5301], ["Ba", 0.6571, 0.0604, 0.6937], ["O", 0.0105, 0.202, 0.9595], ["O", 0.2336, 0.3264, 0.4073], ["Ba", 0.9452, 0.0427, 0.844], ["O", 0.145, 0.0911, 0.5147], ["O", 0.3321, 0.9505, 0.7779], ["O", 0.3101, 0.8572, 0.5303], ["Ba", 0.6812, 0.8087, 0.6222], ["Ba", 0.5043, 0.4718, 0.9327], ["Ba", 0.3835, 0.288, 0.8441], ["O", 0.2916, 0.6923, 0.8133], ["O", 0.6266, 0.1153, 0.9837], ["Ba", 0.0187, 0.9738, 0.9354], ["O", 0.6983, 0.027, 0.8942], ["Ba", 0.0552, 0.3345, 0.8464], ["O", 0.6821, 0.6037, 0.772], ["O", 0.0308, 0.3989, 0.5429], ["O", 0.0691, 0.8887, 0.8776], ["Ba", 0.8236, 0.2267, 0.7734], ["O", 0.3585, 0.7457, 0.8811], ["O", 0.4553, 0.2612, 0.9614], ["O", 0.4259, 0.4655, 0.3899], ["O", 0.8528, 0.0379, 0.7328], ["O", 0.1596, 0.5886, 0.8877], ["O", 0.7899, 0.7704, 0.4051], ["Ba", 0.0027, 0.6952, 0.8489], ["Ba", 0.0249, 0.5929, 0.5139], ["Ba", 0.7345, 0.7692, 0.9284], ["O", 0.8053, 0.9663, 0.9642], ["Ba", 0.0375, 0.7461, 0.4247], ["O", 0.2295, 0.02, 0.9584], ["Ba", 0.1951, 0.1185, 0.7609], ["O", 0.8406, 0.9292, 0.6432], ["O", 0.1404, 0.5342, 0.4588], ["Ba", 0.0137, 0.8926, 0.5976], ["Ba", 0.9765, 0.5374, 0.9319], ["O", 0.5244, 0.3442, 0.6575], ["O", 0.2895, 0.4843, 0.9595], ["Hf", 0.1611, 0.9176, 0.5127], ["O", 0.6249, 0.2637, 0.7323], ["Ba", 0.3262, 0.9633, 0.675], ["Ba", 0.7103, 0.4418, 0.857], ["Hf", 0.2651, 0.5048, 0.4245], ["Ba", 0.4469, 0.7558, 0.7613], ["O", 0.8779, 0.3755, 0.9841], ["Ba", 0.4898, 0.0657, 0.916], ["O", 0.8327, 0.2276, 0.867], ["O", 0.5875, 0.9174, 0.7376], ["Ba", 0.2963, 0.912, 0.8415], ["O", 0.5487, 0.0329, 0.406], ["O", 0.4932, 0.0732, 0.8497], ["O", 0.8034, 0.666, 0.5706], ["O", 0.9888, 0.9694, 0.4022], ["O", 0.9246, 0.1774, 0.4609], ["O", 0.8949, 0.4567, 0.7343], ["Ba", 0.7753, 0.2016, 0.93], ["Hf", 0.3057, 0.5939, 0.8561], ["Ba", 0.9457, 0.2018, 0.5285], ["Ba", 0.7788, 0.8765, 0.7681], ["Ba", 0.4788, 0.2627, 0.4233], ["O", 0.198, 0.9642, 0.6265], ["O", 0.3733, 0.1372, 0.4656], ["O", 0.6205, 0.6243, 0.3772]]}, "structure_after_r2scan": {"lattice_angstrom": [[11.361, 0.0, 0.0], [0.0, 11.361, 0.0], [0.0, 0.0, 39.192]], "sites_fractional": [["Ge", 0.025, 0.0186, 0.361], ["Ge", 0.221, 0.2545, 0.3642], ["Ge", 0.9885, 0.4875, 0.3574], ["Ge", 0.2854, 0.7583, 0.364], ["Ge", 0.4832, 0.9818, 0.3663], ["Ge", 0.7657, 0.2804, 0.3622], ["Ge", 0.508, 0.5177, 0.3542], ["Ge", 0.7261, 0.7286, 0.3643], ["Ge", 0.1223, 0.3774, 0.3224], ["Ge", 0.3741, 0.1322, 0.3317], ["Ge", 0.1338, 0.8712, 0.3286], ["Ge", 0.379, 0.6349, 0.3211], ["Ge", 0.6284, 0.3779, 0.3238], ["Ge", 0.8743, 0.1278, 0.3281], ["Ge", 0.623, 0.8765, 0.3284], ["Ge", 0.8707, 0.6305, 0.3265], ["Ge", 0.9975, 0.2468, 0.289], ["Ge", 0.2541, 0.003, 0.2918], ["Ge", 0.0023, 0.7524, 0.2909], ["Ge", 0.2513, 0.5029, 0.2887], ["Ge", 0.4989, 0.2479, 0.2909], ["Ge", 0.7501, 0.0009, 0.2912], ["Ge", 0.5064, 0.7581, 0.288], ["Ge", 0.753, 0.5034, 0.2888], ["Ge", 0.125, 0.125, 0.2536], ["Ge", 0.375, 0.375, 0.2536], ["Ge", 0.125, 0.625, 0.2536], ["Ge", 0.375, 0.875, 0.2536], ["Ge", 0.625, 0.125, 0.2536], ["Ge", 0.875, 0.375, 0.2536], ["Ge", 0.625, 0.625, 0.2536], ["Ge", 0.875, 0.875, 0.2536], ["Ge", 0.0, 0.0, 0.2174], ["Ge", 0.25, 0.25, 0.2174], ["Ge", 0.0, 0.5, 0.2174], ["Ge", 0.25, 0.75, 0.2174], ["Ge", 0.5, 0.0, 0.2174], ["Ge", 0.75, 0.25, 0.2174], ["Ge", 0.5, 0.5, 0.2174], ["Ge", 0.75, 0.75, 0.2174], ["Ge", 0.125, 0.375, 0.1812], ["Ge", 0.375, 0.125, 0.1812], ["Ge", 0.125, 0.875, 0.1812], ["Ge", 0.375, 0.625, 0.1812], ["Ge", 0.625, 0.375, 0.1812], ["Ge", 0.875, 0.125, 0.1812], ["Ge", 0.625, 0.875, 0.1812], ["Ge", 0.875, 0.625, 0.1812], ["Ge", 0.0, 0.25, 0.1449], ["Ge", 0.25, 0.0, 0.1449], ["Ge", 0.0, 0.75, 0.1449], ["Ge", 0.25, 0.5, 0.1449], ["Ge", 0.5, 0.25, 0.1449], ["Ge", 0.75, 0.0, 0.1449], ["Ge", 0.5, 0.75, 0.1449], ["Ge", 0.75, 0.5, 0.1449], ["Ge", 0.125, 0.125, 0.1087], ["Ge", 0.375, 0.375, 0.1087], ["Ge", 0.125, 0.625, 0.1087], ["Ge", 0.375, 0.875, 0.1087], ["Ge", 0.625, 0.125, 0.1087], ["Ge", 0.875, 0.375, 0.1087], ["Ge", 0.625, 0.625, 0.1087], ["Ge", 0.875, 0.875, 0.1087], ["Ge", 0.0002, 0.0007, 0.0719], ["Ge", 0.2501, 0.2487, 0.0717], ["Ge", 0.0005, 0.4987, 0.0718], ["Ge", 0.2483, 0.7524, 0.0726], ["Ge", 0.5024, 0.9975, 0.0732], ["Ge", 0.7477, 0.2533, 0.0735], ["Ge", 0.4989, 0.5001, 0.0718], ["Ge", 0.75, 0.7486, 0.072], ["Ge", 0.1253, 0.3727, 0.0346], ["Ge", 0.3782, 0.1202, 0.0371], ["Ge", 0.124, 0.8757, 0.0347], ["Ge", 0.3767, 0.6312, 0.0366], ["Ge", 0.6208, 0.3705, 0.0355], ["Ge", 0.8718, 0.129, 0.0381], ["Ge", 0.6244, 0.873, 0.0361], ["Ge", 0.8703, 0.6205, 0.0355], ["Ge", 0.9762, 0.2647, 0.0001], ["Ge", 0.2745, 0.9801, 0.0003], ["Ge", 0.0107, 0.732, 0.0002], ["Ge", 0.236, 0.5226, 0.0019], ["Ge", 0.5169, 0.2232, 0.9998], ["Ge", 0.7383, 0.0152, 0.0028], ["Ge", 0.4854, 0.7676, 0.9987], ["Ge", 0.7584, 0.4795, 0.9992], ["O", 0.0597, 0.526, 0.3951], ["O", 0.2575, 0.6767, 0.4015], ["O", 0.7186, 0.2934, 0.5752], ["O", 0.8261, 0.1735, 0.6705], ["O", 0.1816, 0.1291, 0.6936], ["Ba", 0.7281, 0.7901, 0.5271], ["O", 0.8808, 0.3829, 0.3738], ["O", 0.3766, 0.8734, 0.3815], ["O", 0.9528, 0.0714, 0.5863], ["O", 0.3538, 0.4954, 0.7414], ["O", 0.5403, 0.7206, 0.9602], ["Ba", 0.3631, 0.2953, 0.7029], ["O", 0.1237, 0.1348, 0.3752], ["O", 0.2189, 0.4089, 0.8307], ["Ba", 0.3639, 0.6131, 0.5066], ["O", 0.6233, 0.2227, 0.8195], ["Ba", 0.0135, 0.2951, 0.6909], ["Ba", 0.1273, 0.1035, 0.4441], ["Ba", 0.4045, 0.9104, 0.4571], ["O", 0.9365, 0.6448, 0.7815], ["Ba", 0.4034, 0.9525, 0.5797], ["O", 0.5454, 0.7429, 0.485], ["O", 0.5959, 0.214, 0.8925], ["O", 0.374, 0.8696, 0.9838], ["O", 0.0213, 0.138, 0.804], ["O", 0.8673, 0.418, 0.8183], ["Hf", 0.6572, 0.0874, 0.8561], ["O", 0.163, 0.8814, 0.4612], ["Ba", 0.2327, 0.2709, 0.9418], ["Ba", 0.1746, 0.5019, 0.7757], ["O", 0.8431, 0.6218, 0.8912], ["O", 0.4961, 0.9312, 0.6457], ["Ba", 0.7808, 0.0354, 0.4225], ["Ba", 0.7485, 0.0929, 0.6086], ["O", 0.4384, 0.4435, 0.8686], ["Ba", 0.6249, 0.6067, 0.4424], ["Ba", 0.4925, 0.3249, 0.5951], ["O", 0.1939, 0.1744, 0.8885], ["O", 0.3456, 0.209, 0.7765], ["Ba", 0.6784, 0.4457, 0.5288], ["O", 0.8045, 0.5244, 0.4737], ["O", 0.0541, 0.3501, 0.6351], ["O", 0.4549, 0.4452, 0.5376], ["Ba", 0.3014, 0.2505, 0.5173], ["Ba", 0.9003, 0.4166, 0.5943], ["O", 0.7202, 0.5236, 0.9585], ["O", 0.9741, 0.7651, 0.9579], ["O", 0.739, 0.9907, 0.818], ["Hf", 0.8339, 0.5068, 0.7769], ["Ba", 0.5039, 0.0427, 0.7809], ["Ba", 0.1468, 0.164, 0.6081], ["Ba", 0.9222, 0.3765, 0.441], ["Ba", 0.2195, 0.727, 0.9294], ["Ba", 0.5078, 0.372, 0.7759], ["O", 0.6382, 0.9011, 0.5732], ["Ba", 0.9531, 0.9933, 0.6833], ["O", 0.1166, 0.6181, 0.9883], ["O", 0.7116, 0.2461, 0.4025], ["O", 0.3932, 0.4849, 0.4515], ["Ba", 0.6925, 0.3406, 0.6904], ["O", 0.3512, 0.1676, 0.5739], ["O", 0.9991, 0.8157, 0.5259], ["Ba", 0.6423, 0.0135, 0.6972], ["O", 0.0147, 0.2155, 0.9593], ["O", 0.2331, 0.3199, 0.4057], ["Ba", 0.9464, 0.9933, 0.8438], ["O", 0.1291, 0.0727, 0.5136], ["O", 0.32, 0.9044, 0.7816], ["O", 0.2886, 0.8391, 0.5287], ["Ba", 0.6476, 0.7826, 0.6248], ["Ba", 0.4962, 0.5092, 0.9319], ["Ba", 0.3645, 0.2333, 0.8471], ["O", 0.2807, 0.6449, 0.8178], ["O", 0.6221, 0.1112, 0.985], ["Ba", 0.0417, 0.9949, 0.9315], ["O", 0.6847, 0.9823, 0.8995], ["Ba", 0.0365, 0.2932, 0.8505], ["O", 0.6679, 0.5533, 0.7784], ["O", 0.9929, 0.3738, 0.5374], ["O", 0.0967, 0.8538, 0.8811], ["Ba", 0.8135, 0.1796, 0.7763], ["O", 0.364, 0.6782, 0.8881], ["O", 0.4595, 0.268, 0.9612], ["O", 0.4162, 0.4556, 0.3846], ["O", 0.8385, 0.991, 0.7356], ["O", 0.1431, 0.5483, 0.8892], ["O", 0.7764, 0.767, 0.4047], ["Ba", 0.9977, 0.6628, 0.8487], ["Ba", 0.9803, 0.5758, 0.5137], ["Ba", 0.7432, 0.7856, 0.9284], ["O", 0.8166, 0.9774, 0.9666], ["Ba", 0.0352, 0.7378, 0.4245], ["O", 0.235, 0.0381, 0.9607], ["Ba", 0.1827, 0.075, 0.7629], ["O", 0.8226, 0.889, 0.6421], ["O", 0.1514, 0.5428, 0.4593], ["Ba", 0.9957, 0.863, 0.5954], ["Ba", 0.9571, 0.5287, 0.9339], ["O", 0.5061, 0.3326, 0.6581], ["O", 0.293, 0.4938, 0.9617], ["Hf", 0.1417, 0.9005, 0.5106], ["O", 0.5846, 0.2144, 0.731], ["Ba", 0.3013, 0.9394, 0.6729], ["Ba", 0.6799, 0.3956, 0.8571], ["Hf", 0.2583, 0.5029, 0.4214], ["Ba", 0.4345, 0.7086, 0.7635], ["O", 0.8689, 0.3719, 0.9859], ["Ba", 0.4791, 0.044, 0.9217], ["O", 0.8351, 0.1654, 0.8699], ["O", 0.577, 0.8638, 0.742], ["Ba", 0.307, 0.8604, 0.8449], ["O", 0.5406, 0.0276, 0.4052], ["O", 0.4861, 0.0246, 0.8531], ["O", 0.7955, 0.6092, 0.5589], ["O", 0.9841, 0.9615, 0.4005], ["O", 0.9113, 0.1611, 0.4592], ["O", 0.8684, 0.3975, 0.7388], ["Ba", 0.7707, 0.182, 0.9311], ["Hf", 0.294, 0.5427, 0.8592], ["Ba", 0.9248, 0.1697, 0.527], ["Ba", 0.7685, 0.8251, 0.7711], ["Ba", 0.4708, 0.2584, 0.4232], ["O", 0.1879, 0.9378, 0.6218], ["O", 0.3651, 0.1323, 0.4647], ["O", 0.6132, 0.6182, 0.3744]]}, "definitions": "The barrier for holes is the channel's valence edge less the insulator's, and that for electrons is the insulator's conduction edge less the channel's. By our own rule, the glass's valence edge passes over one filled level for every 20 anions, which in oxides usually puts it 0.2 to 0.7 eV under the highest, and with nitrogen can put it further. Its conduction edge passes over up to as many empty levels that are spread over fewer than ten atoms.", "run_times": ["r²SCAN and HSE06 on the channel's crystal in our DFT code (8 atoms): 44 s on 16 vCPUs (Intel Xeon).", "melt, quench and vibrations of the glass with PET-MAD, 6 runs (90 atoms): 1,474 to 1,768 s each on 4 vCPUs (AMD EPYC).", "r²SCAN relaxation of the glass in our DFT code, 6 runs (90 atoms): 145 to 684 s each on 16 vCPUs (AMD EPYC).", "levels of the glass in our DFT code, once with HSE06 and twice with dielectric-dependent PBE0, 6 runs (90 atoms): 370 to 619 s each on 16 vCPUs (AMD EPYC, Intel Xeon).", "melt and quench of the insulator on the channel with PET-MAD, 10 runs (213 atoms): 721 to 1,170 s each on 16 vCPUs (AMD EPYC).", "r²SCAN relaxation of the stack in our DFT code, 10 runs (213 atoms): 396 to 1,204 s each on 16 vCPUs (AMD EPYC, Intel Xeon)."]}